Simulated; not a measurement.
{"capacitor": "A film of tetragonal (P4mm) PbTiO₃ (001), 17 cation planes thick, ending in PbO, at the polar bulk's lattice, between Pt(001) electrodes, with Sr in place of all the outermost cations at the top face", "model": "It's a periodic stack at 0 K, which starts as one domain with abrupt, coherent interfaces, though the search may move their outermost anions. One slab of the electrode joins the film's top to the next image's bottom, which shorts the capacitor. The cell's area is 15.0 Å², each plane has 1 of the film's cations, and the electrodes are strained onto it. All but three planes at each face of the film move sideways as one, so in its middle the octahedra can't tilt, nor the film polarise in its plane. Each electrode is centred on the fourfold axis of a simple perovskite's cell, and the stack is held to whatever symmetry it has.", "method": "Plane-wave PAW DFT in VASP 6.6.1 at 520 eV, with 6 irreducible k-points, Gaussian smearing of 0.15 eV and no spin. For each face the learned potential PET-MAD proposed structures, from the registries that keep a simple perovskite's fourfold axis, at one orientation of the electrode. The whole stack's atoms and its third cell vector were then relaxed in r²SCAN+rVV10, with PET-MAD proposing the steps. Every other method is a single point on that structure. A barrier is the distance from the Fermi level to the film's band edge, extrapolated to its outermost cations along the straight line of the electrostatic potential at its middle's atoms, whose slope is the field. In a polar (001) fluorite that line is fitted with a tail from each face, which falls to 31% a plane, so its field is the one that the middle would have without the faces' distortions. r²SCAN+rVV10's edges are those of a crystal that repeats the film's middle, on a Γ-centred mesh and without spin–orbit coupling. Each other method's edges are those, moved by its difference from r²SCAN+rVV10 in the bulk. r²SCAN+rVV10, PBEsol, LDA and RPBE, whose gaps are too small, are each self-consistent in the whole stack, as is TASK, whose gap is wider. The values with HSE06's edges keep r²SCAN+rVV10's potential and Fermi level in the stack. HSE06's shift of the bulk's edges is calculated with the PAW file Pb_d, and everything else with Pb_d_GW. The polarisation is the Berry phase of the crystal that repeats the middle, and the displacement field adds the electrons' response to the film's field, by PBEsol's optical permittivity. A layer's offset is null where it lacks a fifth or more of the bulk's anions. A contact is a pair within 1.2 times the sum of its covalent radii, and isn't a bond where anions lie between two metals.", "known_errors": "These ideal interfaces miss our marks against measured ones, which are rough, oxidised and full of defects. Our 52 barriers with HSE06's edges are a mean of 0.6 eV (28%) off, counting three that we couldn't calculate as wholly wrong, and their changes between electrodes 0.47 eV (94%), with 71% of signs right. In GaN the Fermi level always came out too near the valence band, by up to 1.2 eV. In our own tests, HSE06 in the whole stack differed from its edges alone by a mean of 0.15 eV, and by up to 0.7 (25%). An electrode twice as thick moved two stacks' barriers by up to 0.07 eV (3%), and Quantum ESPRESSO matched VASP's PBEsol barriers to a mean of 0.01 eV (under 1%). The barriers' changes on switching also miss our mark. Eight are a mean of 0.7 eV (130%) from measured ones, which is worse than guessing no change. SrRuO₃'s screening length on BaTiO₃ is 2.1 and 3.4 times two measured ones. An electrode twice as thick moved two stacks' changes by 0.05 eV (14 and 10%). The four built-in voltages that we checked against measurements were a mean of 1.3 V (about 190%) off, and two had the wrong sign. These energies have no measured values to be checked against. Faces of nearly the same energy can have very different barriers, and the search can miss a lower one. Between HfO₂, Hf₀.₅Zr₀.₅O₂ and ZrO₂ on one electrode, beyond the usual shift between those films, 30% of the barriers differed by over 0.25 eV (14% of their mean), and the worst by 2.5 eV, which can reverse the change on switching. So such a difference may come from the face that was found, and not from the film or electrode.", "numerical_checks": {"polarised_upwards": "The relaxation took 10 DFT points, and left a largest force of 0.043 eV/Å. A single point with spin ended with no moment over 0.05 µB. A finer k-mesh moves PBEsol's barriers by up to 0.088 eV (5.2% of its gap), and the voltage across the film from -1.249 to -1.193 V (by 4%).", "polarised_downwards": "The relaxation took 8 DFT points, and left a largest force of 0.037 eV/Å. A single point with spin, repeated with a tighter tolerance as it hadn't settled, ended with no moment over 0.05 µB. A finer k-mesh moves PBEsol's barriers by up to 0.044 eV (2.6% of its gap), and the voltage across the film from 0.607 to 0.592 V (by 3%)."}, "doubts": ["Some of these results are doubtful; see the notes after them."], "the_film's_bulk": {"lattice": "stress-free", "atoms_in_its_cell": 5, "that_cell's_r²SCAN+rVV10_edges_A": [3.879, 3.879, 4.179], "angles_deg": [90.0, 90.0, 90.0], "gaps_eV": {"r²SCAN+rVV10": 2.04, "PBEsol": 1.7, "LDA": 1.64, "RPBE": 1.78, "TASK": 2.55, "HSE06": 2.94}, "the_polar_phase's_r²SCAN+rVV10_polarisation_across_the_film_uC_per_cm2": 91.8, "its_PBEsol_optical_permittivity": 6.77}, "the_electrodes": {"crystal": "fcc Pt", "face": "Pt(001)", "r²SCAN+rVV10_bulk_a_b_c_A": [3.935, 3.935, 3.935], "principal_strains_to_fit_the_film_percent": [-1.4, -1.4], "atomic_planes": 5, "atoms_in_its_first_plane": {"Pt": 2}}, "on_switching": {"about": "Each electrode keeps one registry in both polarities, but its bonding can change. The effective screening length is ε₀ times the barrier's change over the displacement field's, and is negative where that bonding outweighs the imperfect screening.", "the_bottom_electrode": {"electron_barrier_with_the_polarisation_pointing_away_less_towards_it_eV": {"the_methods_agree_in_sign": "yes", "PBEsol_on_a_finer_k-mesh": 0.22}}, "the_top_electrode": {"electron_barrier_with_the_polarisation_pointing_away_less_towards_it_eV": {"the_methods_agree_in_sign": "yes", "PBEsol_on_a_finer_k-mesh": 1.57}}, "built-in_voltage_as_the_top's_electron_barrier_less_the_bottom's_interpolated_to_no_displacement_field_V": {"the_methods_agree_in_sign": "yes"}, "mean_of_the_two_electron_barriers_upwards_less_downwards_eV": {"r²SCAN+rVV10": -0.84, "PBEsol": -0.7, "LDA": -0.66, "RPBE": -0.72, "TASK": -0.96, "the_methods_agree_in_sign": "yes"}, "energy_polarised_upwards_less_downwards_J_per_m2": {"r²SCAN+rVV10": 0.4, "PBEsol": 0.36, "LDA": 0.16, "RPBE": 1.0, "the_methods_agree_in_sign": "yes", "PBEsol_on_a_finer_k-mesh": 0.39}, "r²SCAN+rVV10_voltage_on_the_top_electrode_that_would_make_both_equally_stable_to_first_order_V": -0.28}, "what_the_change_does": {"about": "These are against the same capacitor with no change. The changed face was searched afresh, so they include any change in its reconstruction or registry, which can outweigh a small change's own effect.", "without_the_change": "It stays polar, with 97% of the bulk's polarisation across its middle.", "polarised_upwards": {"outcome": "It stays polar, with 72% of the bulk's polarisation across its middle.", "shift_of_the_top's_electron_barrier_eV": {"the_methods_agree_in_sign": "yes"}}, "polarised_downwards": {"outcome": "It stays polar, with 91% of the bulk's polarisation across its middle.", "shift_of_the_top's_electron_barrier_eV": {"r²SCAN+rVV10": 0.33, "PBEsol": 0.23, "LDA": 0.22, "RPBE": 0.24, "TASK": 0.34, "the_methods_agree_in_sign": "yes"}}}, "polarised_upwards": {"outcome": "It stays polar, with 72% of the bulk's polarisation across its middle.", "between_the_outermost_cation_planes_A": 32.41, "barriers_at_the_bottom_and_top_eV": {"HSE06's edges on r²SCAN+rVV10's line-up": {"for_electrons": [1.66], "for_holes": [1.22]}, "r²SCAN+rVV10": {"for_electrons": [1.13, -0.3], "for_holes": [0.85, 2.29]}, "PBEsol": {"for_electrons": [0.95, -0.3], "for_holes": [0.68, 1.93]}, "LDA": {"for_electrons": [0.91, -0.32], "for_holes": [0.67, 1.9]}, "RPBE": {"for_electrons": [0.99, -0.3], "for_holes": [0.73, 2.02]}, "TASK": {"for_electrons": [1.38, -0.29], "for_holes": [1.11, 2.78]}, "PBEsol_on_a_finer_k-mesh": {"for_electrons": [0.98, -0.21], "for_holes": [0.65, 1.85]}}, "r²SCAN+rVV10_in_the_middle": {"upward_polarisation_of_its_structure_at_no_field_uC_per_cm2": 66.1, "upward_displacement_field_uC_per_cm2": 63.4, "strain_across_the_film_percent": -2.7}, "r²SCAN+rVV10_cation_planes_from_the_bottom": {"height_A": [0.0, 1.89, 4.01, 5.96, 8.08, 10.02, 12.14, 14.09, 16.21, 18.16, 20.27, 22.22, 24.34, 26.28, 28.41, 30.37, 32.41], "cations'_offset_above_their_layer's_anions_A": [0.38, 0.21, 0.31, 0.24, 0.3, 0.24, 0.3, 0.24, 0.3, 0.24, 0.3, 0.24, 0.3, 0.24, 0.31, 0.21, 0.26], "that_offset_in_the_bulk_A": [0.47, 0.34, 0.47, 0.34, 0.47, 0.34, 0.47, 0.34, 0.47, 0.34, 0.47, 0.34, 0.47, 0.34, 0.47, 0.34, 0.47], "states_at_the_Fermi_level_per_eV_and_cation": [0.12, 0.043, 0.0053, 0.0027, 0.00014, 0.00016, 7.5e-06, 1.2e-05, 3.8e-06, 1.1e-05, 3e-05, 0.00078, 0.0003, 0.042, 0.00057, 0.034, 0.035], "cations'_mean_Bader_charge_e": [1.4, 2.3, 1.44, 2.31, 1.44, 2.31, 1.43, 2.31, 1.43, 2.31, 1.43, 2.31, 1.43, 2.31, 1.43, 2.27, 1.59]}, "r²SCAN+rVV10_interfaces": {"bottom": {"outermost_cations_to_the_electrode's_first_plane_A": 2.57, "that_plane's_buckling_A": 0.32, "outermost_non-metals'_heights_beyond_those_cations_A": {"O": [0.38]}, "contacts_from_the_film_to_the_electrode": [{"pair": "O–Pt", "per_nm2": 6.6, "shortest_and_mean_A": [2.03, 2.03]}, {"pair": "Pb–Pt", "per_nm2": 6.6, "shortest_and_mean_A": [2.73, 2.73]}], "Bader_charge_of_the_electrode's_nearer_half_e_per_nm2": 0.57, "outermost_non-metals'_mean_Bader_charges_e": {"O": -1.1}, "search": "Of 4 structures relaxed on PET-MAD, no other was distinct and low enough to try in DFT."}, "top": {"outermost_cations_to_the_electrode's_first_plane_A": 2.89, "that_plane's_buckling_A": 0.13, "outermost_non-metals'_heights_beyond_those_cations_A": {"O": [-0.26]}, "contacts_from_the_film_to_the_electrode": [{"pair": "Sr–Pt", "per_nm2": 33.2, "shortest_and_mean_A": [2.96, 3.74]}], "Bader_charge_of_the_electrode's_nearer_half_e_per_nm2": -2.77, "outermost_non-metals'_mean_Bader_charges_e": {"O": -1.24}, "search": "Of 4 structures relaxed on PET-MAD, no other was distinct and low enough to try in DFT."}}, "r²SCAN+rVV10_structure": {"formula": "Pb8O25Ti8Sr1Pt10", "cell_A": [[3.879, 0.0, 0.0], [0.0, 3.879, 0.0], [-1.939, 1.939, 45.926]]}}, "polarised_downwards": {"outcome": "It stays polar, with 91% of the bulk's polarisation across its middle.", "between_the_outermost_cation_planes_A": 33.16, "barriers_at_the_bottom_and_top_eV": {"HSE06's edges on r²SCAN+rVV10's line-up": {"for_electrons": [1.4, 2.16], "for_holes": [1.52, 0.76]}, "r²SCAN+rVV10": {"for_electrons": [0.88, 1.64], "for_holes": [1.14, 0.38]}, "PBEsol": {"for_electrons": [0.72, 1.33], "for_holes": [0.96, 0.35]}, "LDA": {"for_electrons": [0.65, 1.27], "for_holes": [0.97, 0.35]}, "RPBE": {"for_electrons": [0.73, 1.39], "for_holes": [1.03, 0.38]}, "TASK": {"for_electrons": [1.06, 1.95], "for_holes": [1.47, 0.58]}, "PBEsol_on_a_finer_k-mesh": {"for_electrons": [0.76, 1.36], "for_holes": [0.91, 0.32]}}, "upward_field_in_the_film_MV_per_cm": {"r²SCAN+rVV10": 2.3, "PBEsol": 1.8, "LDA": 1.9, "RPBE": 2.0, "TASK": 2.7}, "r²SCAN+rVV10_in_the_middle": {"upward_polarisation_of_its_structure_at_no_field_uC_per_cm2": -83.6, "upward_displacement_field_uC_per_cm2": -82.2, "strain_across_the_film_percent": -0.9}, "r²SCAN+rVV10_cation_planes_from_the_bottom": {"height_A": [0.0, 2.23, 4.17, 6.37, 8.31, 10.51, 12.46, 14.65, 16.6, 18.8, 20.74, 22.94, 24.88, 27.08, 29.03, 31.2, 33.16], "cations'_offset_above_their_layer's_anions_A": [-0.43, -0.31, -0.42, -0.31, -0.41, -0.31, -0.41, -0.31, -0.41, -0.31, -0.42, -0.31, -0.41, -0.31, -0.4, -0.35, -0.64], "that_offset_in_the_bulk_A": [-0.47, -0.34, -0.47, -0.34, -0.47, -0.34, -0.47, -0.34, -0.47, -0.34, -0.47, -0.34, -0.47, -0.34, -0.47, -0.34, -0.47], "states_at_the_Fermi_level_per_eV_and_cation": [0.11, 0.021, 0.0033, 0.0013, 6.4e-05, 5.8e-05, 2.4e-06, 2.8e-06, 1.5e-07, 1e-06, 8.5e-07, 1.6e-05, 1.8e-05, 0.0003, 0.00043, 0.0062, 0.024], "cations'_mean_Bader_charge_e": [1.18, 2.29, 1.43, 2.29, 1.43, 2.29, 1.43, 2.29, 1.43, 2.29, 1.43, 2.29, 1.43, 2.29, 1.43, 2.27, 1.58]}, "r²SCAN+rVV10_interfaces": {"bottom": {"outermost_cations_to_the_electrode's_first_plane_A": 2.63, "that_plane's_buckling_A": 0.07, "outermost_non-metals'_heights_beyond_those_cations_A": {"O": [-0.43]}, "contacts_from_the_film_to_the_electrode": [{"pair": "Pb–Pt", "per_nm2": 6.6, "shortest_and_mean_A": [2.67, 2.67]}], "Bader_charge_of_the_electrode's_nearer_half_e_per_nm2": -2.02, "outermost_non-metals'_mean_Bader_charges_e": {"O": -1.16}, "search": "Of 4 structures relaxed on PET-MAD, no other was distinct and low enough to try in DFT."}, "top": {"outermost_cations_to_the_electrode's_first_plane_A": 2.8, "that_plane's_buckling_A": 0.39, "outermost_non-metals'_heights_beyond_those_cations_A": {"O": [0.64]}, "contacts_from_the_film_to_the_electrode": [{"pair": "O–Pt", "per_nm2": 6.6, "shortest_and_mean_A": [1.97, 1.97]}, {"pair": "Sr–Pt", "per_nm2": 33.2, "shortest_and_mean_A": [3.0, 3.63]}], "Bader_charge_of_the_electrode's_nearer_half_e_per_nm2": 0.63, "outermost_non-metals'_mean_Bader_charges_e": {"O": -1.08}, "search": "Of 4 structures relaxed on PET-MAD, no other was distinct and low enough to try in DFT."}}, "r²SCAN+rVV10_structure": {"formula": "Sr1O25Ti8Pb8Pt10", "cell_A": [[3.879, 0.0, 0.0], [0.0, 3.879, 0.0], [-1.939, 1.939, 46.665]]}}, "notes_on_the_results": {"doubts": ["With the film polarised upwards, in r²SCAN+rVV10 a band edge at a face is past the Fermi level, so carriers have spilled into the film. "]}, "run_times": ["r²SCAN+rVV10 relaxation of the film's bulk crystal in VASP (5 atoms): 538 s on 32 vCPUs (AMD EPYC).", "r²SCAN+rVV10, PBEsol, LDA, RPBE, TASK band edges of the film's bulk crystal in VASP (5 atoms): 48 s on 32 vCPUs (AMD EPYC).", "r²SCAN+rVV10, HSE06 band edges of the film's bulk crystal in VASP (5 atoms): 689 s on 32 vCPUs (AMD EPYC).", "r²SCAN+rVV10 Berry phases and PBEsol optical permittivity of the film's bulk crystal in VASP (5 atoms): 880 s on 32 vCPUs (AMD EPYC).", "r²SCAN+rVV10 relaxation of an electrode's bulk crystal in VASP (4 atoms): 309 s on 16 vCPUs (AMD EPYC).", "search for an interface's structure with the learned potential PET-MAD, 4 runs (27 atoms): 28 to 50 s each on 8 vCPUs (AMD EPYC, Intel Xeon).", "first relaxation of a capacitor with the learned potential PET-MAD, 3 runs (52 atoms): 15 to 24 s each on 8 vCPUs (AMD EPYC, Intel Xeon).", "r²SCAN+rVV10 relaxation of a capacitor in VASP, with steps from PET-MAD, 3 runs (52 atoms): 1,501 to 2,058 s each on 32 vCPUs (AMD EPYC, Intel Xeon).", "r²SCAN+rVV10 single point of a capacitor in VASP, with Bader charges by critic2, 3 runs (52 atoms): 324 to 418 s each on 32 vCPUs (AMD EPYC, Intel Xeon).", "PBEsol, LDA, RPBE single points of a capacitor in VASP, 3 runs (52 atoms): 318 to 542 s each on 32 vCPUs (AMD EPYC).", "PBEsol single point of a capacitor in VASP, 3 runs (52 atoms): 414 to 440 s each on 32 vCPUs (AMD EPYC).", "r²SCAN+rVV10 single point of a capacitor with spin in VASP, 3 runs (52 atoms): 949 to 1,295 s each on 32 vCPUs (AMD EPYC).", "TASK single point of a capacitor in VASP, 3 runs (52 atoms): 340 to 423 s each on 32 vCPUs (AMD EPYC, Intel Xeon).", "r²SCAN+rVV10 band edges and Berry phase of a crystal that repeats the film's middle in VASP, 3 runs (5 atoms): 89 to 237 s each on 32 vCPUs (AMD EPYC, Intel Xeon).", "tighter r²SCAN+rVV10 single point of a capacitor with spin in VASP (52 atoms): 1,500 s on 32 vCPUs (AMD EPYC)."]}